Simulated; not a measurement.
{"formula": "Mn4Co5Zn", "space_group": "P4/mmm", "property": "magnetic moments under pressure", "method": {"name": "r²SCAN, from cells of slightly less and more volume with the shape and atoms relaxed, at 0 K", "program": "dft", "known_error": "In our tests of r²SCAN on three strongly magnetic metals, the net moment's fall with pressure was within 12% of the measured one in two of them, but three times too small in YFe₂, and in 29 crystals whose d ln m/d ln V was 1 or more, another meta-GGA found no magnetic order in half, and typically differed by a factor of two in the rest."}, "notes": ["r²SCAN can give V, Cr or Mn moments that are too large, or that the real metal lacks, and may then make it far too soft. In one test, on ten metals in which a third or more of the atoms were of those elements and had at least 1 μB, three bulk moduli were 24 to 43% below the measured ones, and the rest within 18%.", "The remaining notes are on the crystal's structure and ground state.", "r²SCAN puts the magnetic metals Cr, Fe and Co too low in energy beside many of their compounds, so one that has been made can seem unstable, most of all where that element is among its competing phases.", "r²SCAN can give a metal moments that are too large, or that the real one lacks, and can choose the wrong order.", "r²SCAN's large moments on Mn made several metals' volumes over 5% too large in our tests."], "caution": "The crystal's structure or ground state is in some doubt; see the notes after the results.", "values": {"log_moment_slope_with_log_volume": 0.51, "hydrostatic_bulk_modulus_GPa": 186}, "structure": {"cell": {"a": 2.859, "c": 14.074}, "sites": [["Mn", "2g", 0, 0, 0.1002], ["Mn", "2g", 0, 0, 0.3006], ["Co", "1c", 0.5, 0.5, 0], ["Co", "2h", 0.5, 0.5, 0.1999], ["Co", "2h", 0.5, 0.5, 0.3978], ["Zn", "1b", 0, 0, 0.5]], "relaxed_in": "r²SCAN", "starting_structure": "a calculated one from the Alexandria database"}, "ground_state": {"method": "r²SCAN", "program": "dft", "energy_above_hull_meV_per_atom": 97, "magnetic_order": "antiferromagnetic", "kind_of_order_is_decided_in_this_method": false}, "notes_on_the_results": {"notes": ["With 2% less and more volume (steps of 0.02 in ln V), and the shape and atoms relaxed, in the same magnetic order, the pressure changes by +3.93 and −3.52 GPa, which is a bulk modulus of 186 GPa. Each 1% of volume changes a by 0.32% and c by 0.36%.", "The integral of the spin density's size, which is 1.92 μB per atom, changes by −1.00% when squeezed and by +1.04% when stretched, so d ln m/d ln V is 0.51.", "The remaining notes are on the crystal's structure and ground state.", "The magnetic order is undecided, since the lowest states are too close to rank with confidence."]}, "run_times": {"this_property": ["r²SCAN relaxation in a fixed cell, 7 runs (20 atoms, 392 k-points, spin-polarised): from 20 s (1 step) to 58 s (4 steps) on 16 vCPUs, summing to 4.6 min."]}}